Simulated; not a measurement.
{"molecule": "Ru(acac)2(cod)", "what": "How bis(acetylacetonato)(1,5-cyclooctadiene)ruthenium ionises, takes up an electron and breaks into ions, in the gas", "formula": "C18H26O4Ru", "ligands": {"acac": "acetylacetonato", "cod": "1,5-cyclooctadiene"}, "about": "Each species is calculated as one molecule in vacuum, in its lowest form found. Molecules are chosen to fill series, and some have never been made.", "series": ["The ions of Ru(acac)ₙ(cod), in the gas", "Ions by the loss of cod from Ru(acac)ₙ(cod), in the gas"], "method": {"program": "PySCF 2.15.1, with density fitting. Our own code converges most of its orbitals, by direct minimisation, moves the atoms, and does some of its sums in a faster order.", "structures": "Relaxed in ωB97X-D3(BJ) and def2-TZVP (def2-SVP on C and H past 12 atoms), with core potentials beyond Kr, and with diffuse s and p functions for an anion. Differences of its forces gave the harmonic vibrations. Hirshfeld's charges and spins rest on spherical, spin-restricted Hartree–Fock atoms in their ground configurations, with fractional fillings.", "search": "A neutral's shapes, conformers and spins were searched with the learned potential OrbMol-v2, and then with DFT. Each ion was relaxed in its likely spins, first in def2-SVP, from the neutral's structure, from forms that the potential proposed and, with up to 8 atoms, from stretched and bent ones. It's the lowest form that any start reached, even if its bonds changed. Other isomers weren't searched for, and may lie lower.", "energies": "Differences of single points on those structures, with all electrons and scalar relativity (X2C), in x2c-TZVPPall with diffuse s, p and d functions (on H, x2c-TZVPall with a diffuse s). Each electronic state is the lowest found in ωB97X-D3(BJ), and the other methods start from it. Open shells are unrestricted, and so is a singlet where that was found to lower it. The main method is ωB97M-V, whose VV10 term is added after convergence, and B2GP-PLYP is a double hybrid. Each species has the spin that is lowest in ωB97M-V, unless all three other functionals put another lower. PBE0, and r²SCAN more so, tend to spread a hole or an extra electron too widely, which makes such ions too stable. An anion counts only if it holds its electron, in ωB97M-V and at its own structure, since the energy of one that doesn't depends on the basis.", "shared_terms": "Every method's value includes the same spin–orbit shift, from two-component X2C with Boettger's screening, in a split-valence basis, with 30% exact and 70% non-collinear Slater exchange, whose spin part is scaled where a transition metal's spin would otherwise change. In tests that scaling itself lowered a state by up to 0.14 eV (2% of an ionisation energy), and which states had it isn't recorded. The shift can also miss much of a degenerate level's lowering, which matters most in small radicals of heavy metals. Adiabatic values and thresholds are for 0 K, with the same unscaled zero-point energies. Vertical ones have none. An affinity is positive where the anion lies below the neutral.", "neutrals_whose_search_was_refined_in_PBE0-D3(BJ)_in_dft": ["Ru(acac)2(cod)", "Ru(acac)(cod)", "acac", "Ru(acac)2", "cod"]}, "checks_against_measurements": ["On 24 measured vertical ionisation energies of transition metals' compounds (d⁰ and d¹⁰ halides and oxides, metallocenes and two carbonyls), ωB97M-V is off by a mean of 0.22 eV (2.3%), which passes the limit of 5% that was set beforehand, as do its trends. It had no case like this one, so this counts as unchecked.", "On 23 measured adiabatic ionisation energies of transition metals' compounds (small oxides, carbonyls, Cp compounds and three monofluorides), ωB97M-V is off by a mean of 0.22 eV (2.9%), which passes the limit of 5% that was set beforehand, as do its trends. It had no case like this one, so this counts as unchecked.", "On 36 measured adiabatic electron affinities of transition metals' compounds (mostly oxides and carbonyls, with only two halides), ωB97M-V is off by a mean of 0.20 eV (9.8%), which passes the limit of 12% that was set beforehand, as do its trends. It had no case like this one, so this counts as unchecked.", "On 14 measured vertical detachment energies (two thirds of them of metal halides' closed-shell anions), ωB97M-V is off by a mean of 0.13 eV (2.7%), but that is too few to judge. It gave no value for 1 more. Its mean signed error is -2.0%, and its largest is 0.22 eV. Its differences between related molecules are 17% off, and 5 of the 5 that are clearly not zero have the right sign. The other methods' mean errors are PBE0-D3(BJ) 11.1% on 14, r²SCAN-D4 15.0% on 14, B2GP-PLYP-D3(BJ) 5.4% on 14, CCSD(T) 1.2% on 14.", "On 16 measured thresholds of dissociative ionisation (of halomethanes, three hydrides and three carbonyls), ωB97M-V is off by a mean of 0.25 eV (2.1%), which passes the limit of 3% that was set beforehand, as do its trends. It had no case like this one, so this counts as unchecked.", "Vertical affinities and the other thresholds have no check of their own."], "check_of_the_search": "120 of these molecules, of up to 25 atoms, were drawn at random and calculated again from other starts, with twice the search. Of 63 main-group ones, 59 kept their ionisation energies and adiabatic affinity within 0.05 eV (about 0.5% of an ionisation energy), and in 1 a value changed by over 0.2 eV or only one search found the ion. Of 57 with a transition metal, 54 kept their ionisation energies and adiabatic affinity within 0.05 eV (about 0.5% of an ionisation energy), and in none a value changed by over 0.2 eV or only one search found the ion.", "check_in_a_second_code": "Psi4 1.11 repeated ωB97M-V's single points for 56 small molecules drawn at random, from its own first guess and with no search for the electronic state. Of 99 adiabatic ionisation energies and affinities, 88 agree within 0.02 eV (about 0.2% of an ionisation energy, or 1% of an affinity), and 9 differ by over 0.1 eV. In 8 of those Psi4's total energies are the higher, as they would be if it stopped in a higher state. The median difference is 0.3 meV. ", "doubts": ["Some of these results are doubtful; see the notes after them."], "ionisation": {"vertical_ionisation_energy": {"eV": {"ωB97M-V": 6.86, "PBE0-D3(BJ)": 6.6, "r²SCAN-D4": 6.44, "B2GP-PLYP-D3(BJ)": 6.85}, "agreement": "They agree on its sign, and span 0.42 eV (6% of ωB97M-V's).", "of_which_eV": {"spin–orbit": -0.01}}, "adiabatic_ionisation_energy": {"eV": {"ωB97M-V": 6.43, "PBE0-D3(BJ)": 6.27, "r²SCAN-D4": 6.2, "B2GP-PLYP-D3(BJ)": 6.51}, "agreement": "They agree on its sign, and span 0.31 eV (5% of ωB97M-V's).", "of_which_eV": {"zero-point": 0.01, "spin–orbit": -0.01}}, "the_ion's_relaxation_from_the_neutral's_structure_in_ωB97M-V_eV": -0.44, "the_orbital_that_is_emptied_in_ωB97M-V": {"percent_on": {"Ru 4d": 78, "C 2p": 10, "O 2p": 9}, "rms_radius_Å": 1.6, "without_that_electron_it_is_a": "doublet"}}, "attachment": {"adiabatic_electron_affinity": {"eV": {"ωB97M-V": 0.78, "PBE0-D3(BJ)": 0.8, "r²SCAN-D4": 0.79, "B2GP-PLYP-D3(BJ)": 0.87}, "agreement": "They agree on its sign, and span 0.09 eV (12% of ωB97M-V's).", "of_which_eV": {"zero-point": 0.18, "spin–orbit": 0.0}}, "anion's_vertical_detachment_energy": {"eV": {"ωB97M-V": 2.26, "PBE0-D3(BJ)": 2.23, "r²SCAN-D4": 2.09, "B2GP-PLYP-D3(BJ)": 2.47}, "agreement": "They agree on its sign, and span 0.38 eV (17% of ωB97M-V's).", "of_which_eV": {"spin–orbit": -0.01}}, "the_extra_electron's_orbital_in_the_relaxed_anion_in_ωB97M-V": {"percent_on": {"Ru 4d": 75, "O 2p": 13, "C 2p": 6}, "rms_radius_Å": 1.6, "without_that_electron_it_is_a": "singlet"}, "notes": ["At the neutral's structure, Ru(acac)2(cod)⁻ isn't bound in these calculations, so no vertical affinity is given."]}, "breaking": {"a_threshold_is": "The least energy that an electron has to bring, for two parts at rest in their lowest forms. An ion can appear later than that, since no barrier or rate of breaking is calculated, and attachment happens only at the molecule's resonances, which aren't calculated either. A negative threshold means that the step gives out energy. To break a bond into neutrals or an ion pair, an electron usually has to excite the molecule first, which can take several eV more than the energy given. Only the breaks that are listed were calculated, and another, such as one within a ligand or the loss of H2 or HX, may need less.", "breaks": [{"parts": [{"species": "Ru(acac)(cod)", "name": "(acetylacetonato)(1,5-cyclooctadiene)ruthenium", "spins": {"Ru(acac)(cod)": "doublet", "Ru(acac)(cod)⁺": "triplet", "Ru(acac)(cod)⁻": "singlet"}, "in_ωB97M-V_eV": {"adiabatic ionisation energy": 6.48, "adiabatic electron affinity": 1.08}}, {"species": "acac", "name": "the neutral radical of the acetylacetonato ligand", "spins": {"acac": "doublet", "acac⁺": "singlet", "acac⁻": "singlet"}, "in_ωB97M-V_eV": {"adiabatic ionisation energy, to acac⁺ (rearranged)": 8.28, "adiabatic electron affinity": 2.71}, "notes": ["acac⁺ has 1 new O–C contact at a bonding distance (1.54 Å).", "In the search's def2-SVP, the lowest form with the neutral's bonds is a triplet 1.3 eV higher, which may not be a minimum."]}], "thresholds": [{"bond dissociation energy at 0 K": "Ru(acac)2(cod) → Ru(acac)(cod) + acac", "eV": {"ωB97M-V": 2.99, "PBE0-D3(BJ)": 2.75, "r²SCAN-D4": 2.98, "B2GP-PLYP-D3(BJ)": 3.02}, "agreement": "They agree on its sign, and span 0.27 eV (9% of ωB97M-V's).", "of_which_eV": {"zero-point": -0.2, "spin–orbit": 0.0}}, {"dissociative ionisation": "e⁻ + Ru(acac)2(cod) → Ru(acac)(cod)⁺ + acac + 2 e⁻", "eV": {"ωB97M-V": 9.47, "PBE0-D3(BJ)": 9.11, "r²SCAN-D4": 9.26, "B2GP-PLYP-D3(BJ)": 9.64}, "agreement": "They agree on its sign, and span 0.53 eV (6% of ωB97M-V's).", "of_which_eV": {"zero-point": -0.18, "spin–orbit": -0.01}, "dissociation_energy_of_Ru(acac)2(cod)⁺_into_these_in_ωB97M-V_eV": 3.05}, {"dissociative ionisation": "e⁻ + Ru(acac)2(cod) → Ru(acac)(cod) + acac⁺ (rearranged) + 2 e⁻", "eV": {"ωB97M-V": 11.28, "PBE0-D3(BJ)": 11.12, "r²SCAN-D4": 11.4, "B2GP-PLYP-D3(BJ)": 11.34}, "agreement": "They agree on its sign, and span 0.28 eV (2% of ωB97M-V's).", "of_which_eV": {"zero-point": -0.17, "spin–orbit": 0.0}, "dissociation_energy_of_Ru(acac)2(cod)⁺_into_these_in_ωB97M-V_eV": 4.85}, {"dissociative attachment": "e⁻ + Ru(acac)2(cod) → Ru(acac)(cod)⁻ + acac", "eV": {"ωB97M-V": 1.92, "PBE0-D3(BJ)": 1.73, "r²SCAN-D4": 1.87, "B2GP-PLYP-D3(BJ)": 1.67}, "agreement": "They agree on its sign, and span 0.25 eV (13% of ωB97M-V's).", "of_which_eV": {"zero-point": -0.3, "spin–orbit": 0.01}, "dissociation_energy_of_Ru(acac)2(cod)⁻_into_these_in_ωB97M-V_eV": 2.7}, {"dissociative attachment": "e⁻ + Ru(acac)2(cod) → Ru(acac)(cod) + acac⁻", "eV": {"ωB97M-V": 0.28, "PBE0-D3(BJ)": 0.06, "r²SCAN-D4": 0.27, "B2GP-PLYP-D3(BJ)": 0.21}, "agreement": "They agree on its sign, and span 0.22 eV (79% of ωB97M-V's).", "of_which_eV": {"zero-point": -0.19, "spin–orbit": 0.0}, "dissociation_energy_of_Ru(acac)2(cod)⁻_into_these_in_ωB97M-V_eV": 1.06}, {"ion pair": "e⁻ + Ru(acac)2(cod) → Ru(acac)(cod)⁺ + acac⁻ + e⁻", "eV": {"ωB97M-V": 6.76, "PBE0-D3(BJ)": 6.43, "r²SCAN-D4": 6.56, "B2GP-PLYP-D3(BJ)": 6.83}, "agreement": "They agree on its sign, and span 0.40 eV (6% of ωB97M-V's).", "of_which_eV": {"zero-point": -0.17, "spin–orbit": -0.01}}]}, {"parts": [{"species": "Ru(acac)2", "name": "bis(acetylacetonato)ruthenium", "spins": {"Ru(acac)2": "triplet", "Ru(acac)2⁺": "quartet", "Ru(acac)2⁻": "doublet"}, "in_ωB97M-V_eV": {"adiabatic ionisation energy": 6.55, "adiabatic electron affinity": 0.97}}, {"species": "cod", "name": "1,5-cyclooctadiene", "spins": {"cod": "singlet", "cod⁺": "doublet"}, "in_ωB97M-V_eV": {"adiabatic ionisation energy": 8.54}, "notes": ["No form of cod⁻ was found that holds its electron and lies less than 1 eV above cod, in ωB97X-D3(BJ) and without zero-point energy."]}], "thresholds": [{"bond dissociation energy at 0 K": "Ru(acac)2(cod) → Ru(acac)2 + cod", "eV": {"ωB97M-V": 2.26, "PBE0-D3(BJ)": 2.17, "r²SCAN-D4": 2.43, "B2GP-PLYP-D3(BJ)": 2.56}, "agreement": "They agree on its sign, and span 0.39 eV (17% of ωB97M-V's).", "of_which_eV": {"zero-point": -0.14, "spin–orbit": -0.04}}, {"dissociative ionisation": "e⁻ + Ru(acac)2(cod) → Ru(acac)2⁺ + cod + 2 e⁻", "eV": {"ωB97M-V": 8.8, "PBE0-D3(BJ)": 8.43, "r²SCAN-D4": 8.57, "B2GP-PLYP-D3(BJ)": 8.99}, "agreement": "They agree on its sign, and span 0.56 eV (6% of ωB97M-V's).", "of_which_eV": {"zero-point": -0.14, "spin–orbit": -0.04}, "dissociation_energy_of_Ru(acac)2(cod)⁺_into_these_in_ωB97M-V_eV": 2.38}, {"dissociative ionisation": "e⁻ + Ru(acac)2(cod) → Ru(acac)2 + cod⁺ + 2 e⁻", "eV": {"ωB97M-V": 10.79, "PBE0-D3(BJ)": 10.51, "r²SCAN-D4": 10.67, "B2GP-PLYP-D3(BJ)": 11.09}, "agreement": "They agree on its sign, and span 0.58 eV (5% of ωB97M-V's).", "of_which_eV": {"zero-point": -0.2, "spin–orbit": -0.04}, "dissociation_energy_of_Ru(acac)2(cod)⁺_into_these_in_ωB97M-V_eV": 4.37}, {"dissociative attachment": "e⁻ + Ru(acac)2(cod) → Ru(acac)2⁻ + cod", "eV": {"ωB97M-V": 1.28, "PBE0-D3(BJ)": 1.13, "r²SCAN-D4": 1.3, "B2GP-PLYP-D3(BJ)": 1.24}, "agreement": "They agree on its sign, and span 0.17 eV (13% of ωB97M-V's).", "of_which_eV": {"zero-point": -0.19, "spin–orbit": -0.03}, "dissociation_energy_of_Ru(acac)2(cod)⁻_into_these_in_ωB97M-V_eV": 2.06}, {"ion pair": "e⁻ + Ru(acac)2(cod) → Ru(acac)2⁻ + cod⁺ + e⁻", "eV": {"ωB97M-V": 9.82, "PBE0-D3(BJ)": 9.47, "r²SCAN-D4": 9.54, "B2GP-PLYP-D3(BJ)": 9.77}, "agreement": "They agree on its sign, and span 0.35 eV (4% of ωB97M-V's).", "of_which_eV": {"zero-point": -0.25, "spin–orbit": -0.03}}]}], "notes": ["In ωB97M-V the lowest dissociative ionisation here is e⁻ + Ru(acac)2(cod) → Ru(acac)2⁺ + cod + 2 e⁻, at 8.80 eV. It's the lowest in the other methods too.", "In ωB97M-V the lowest dissociative attachment here is e⁻ + Ru(acac)2(cod) → Ru(acac)(cod) + acac⁻, at 0.28 eV. It's the lowest in the other methods too."]}, "structures": [{"species": "Ru(acac)2(cod)", "spin": "singlet", "in_ωB97X-D3(BJ)": {"parts": [{"part": "Ru", "count": 1, "Hirshfeld_charge_e": 0.49}, {"part": "acac", "count": 2, "distances_Å": {"Ru–O": [2.063, 2.077]}, "Hirshfeld_charge_e": -0.22}, {"part": "cod", "count": 1, "distances_Å": {"Ru–C": [2.166, 2.166, 2.167, 2.167]}, "Hirshfeld_charge_e": -0.07}], "angles_degrees": {"O–Ru–O": [79, 88, 89, 90, 165], "O–Ru–cod": [98, 136]}, "zero_point_energy_eV": 11.305, "atoms_Å": "Ru 0.000 0.000 0.000; C 2.265 3.610 0.875; C 1.874 2.323 0.184; O 0.791 1.811 0.590; C 2.708 1.802 -0.823; C 2.458 0.637 -1.569; C 3.461 0.213 -2.618; O 1.454 -0.133 -1.477; H 3.215 4.018 0.504; H 2.343 3.423 1.957; H 1.466 4.353 0.728; H 3.621 2.351 -1.051; H 2.946 0.093 -3.584; H 4.287 0.928 -2.729; H 3.867 -0.772 -2.339; C 2.902 -1.658 2.785; C 1.631 -1.000 2.298; O 1.513 -0.938 1.041; C 0.701 -0.519 3.240; C -0.530 0.087 2.936; C -1.415 0.553 4.071; O -1.020 0.296 1.785; H 2.972 -1.685 3.881; H 2.949 -2.684 2.390; H 3.764 -1.110 2.376; H 0.953 -0.631 4.294; H -2.412 0.099 3.962; H -1.004 0.302 5.058; H -1.541 1.644 3.995; C -3.041 -0.106 -0.511; C -2.682 -1.407 0.232; C -1.221 -1.786 0.100; C -0.518 -1.793 -1.100; C -1.141 -1.480 -2.455; C -1.024 0.002 -2.860; C -0.999 0.944 -1.674; C -1.885 0.882 -0.603; H -3.880 0.383 0.006; H -3.404 -0.329 -1.526; H -2.901 -1.283 1.301; H -3.316 -2.240 -0.124; H -0.808 -2.368 0.932; H 0.421 -2.352 -1.126; H -2.196 -1.796 -2.445; H -0.650 -2.101 -3.219; H -1.851 0.281 -3.540; H -0.093 0.148 -3.425; H -0.462 1.887 -1.833; H -1.962 1.767 0.033"}}, {"species": "Ru(acac)2(cod)⁺", "spin": "doublet", "⟨S²⟩_in_ωB97M-V": 0.76, "spins_relaxed": ["doublet", "quartet"], "starts_relaxed": {"by the learned potential": 38, "by DFT": 3}, "in_ωB97X-D3(BJ)": {"parts": [{"part": "Ru", "count": 1, "Hirshfeld_charge_e": 0.61, "Hirshfeld_spin": 0.75}, {"part": "acac", "count": 2, "distances_Å": {"Ru–O": [1.973, 2.031]}, "Hirshfeld_charge_e": 0.02, "Hirshfeld_spin": 0.12}, {"part": "cod", "count": 1, "distances_Å": {"Ru–C": [2.292, 2.292, 2.295, 2.295]}, "Hirshfeld_charge_e": 0.35, "Hirshfeld_spin": 0.02}], "angles_degrees": {"O–Ru–O": [83, 89, 90, 169], "O–Ru–cod": [95, 135]}, "zero_point_energy_eV": 11.316, "atoms_Å": "Ru 0.000 0.000 0.000; C -0.881 3.471 2.353; C -1.124 2.247 1.513; O -0.104 1.832 0.872; C -2.413 1.680 1.452; C -2.783 0.659 0.578; C -4.221 0.251 0.426; O -1.965 0.003 -0.172; H -1.792 3.827 2.849; H -0.473 4.271 1.718; H -0.120 3.234 3.113; H -3.199 2.154 2.038; H -4.530 0.402 -0.620; H -4.886 0.818 1.088; H -4.311 -0.825 0.642; C -1.112 -4.063 -0.778; C -0.793 -2.823 0.012; O -0.182 -1.917 -0.644; C -1.139 -2.749 1.376; C -0.745 -1.723 2.234; C -0.973 -1.819 3.715; O -0.151 -0.642 1.859; H -1.813 -3.796 -1.584; H -1.554 -4.853 -0.158; H -0.193 -4.438 -1.253; H -1.640 -3.611 1.815; H -1.559 -0.947 4.044; H -1.494 -2.743 3.996; H -0.003 -1.775 4.233; C 1.760 2.111 -1.618; C 2.462 1.897 -0.263; C 2.195 0.550 0.367; C 2.180 -0.645 -0.314; C 2.511 -0.823 -1.785; C 1.296 -0.764 -2.732; C 0.202 0.173 -2.277; C 0.411 1.426 -1.750; H 2.401 1.778 -2.446; H 1.609 3.189 -1.770; H 2.140 2.669 0.446; H 3.553 2.016 -0.380; H 2.227 0.513 1.460; H 2.164 -1.556 0.293; H 3.004 -1.798 -1.906; H 3.262 -0.071 -2.066; H 0.861 -1.765 -2.837; H 1.620 -0.457 -3.742; H -0.816 -0.089 -2.583; H -0.470 2.067 -1.643"}}, {"species": "Ru(acac)2(cod)⁻", "spin": "doublet", "⟨S²⟩_in_ωB97M-V": 0.76, "spins_relaxed": ["doublet", "quartet"], "starts_relaxed": {"by the learned potential": 34, "by DFT": 3}, "in_ωB97X-D3(BJ)": {"parts": [{"part": "Ru", "count": 1, "Hirshfeld_charge_e": 0.52, "Hirshfeld_spin": 0.89}, {"part": "acac", "count": 2, "distances_Å": {"Ru–O": [2.158, 2.479]}, "Hirshfeld_charge_e": -0.5, "Hirshfeld_spin": 0.06}, {"part": "cod", "count": 1, "distances_Å": {"Ru–C": [2.068, 2.068, 2.086, 2.086]}, "Hirshfeld_charge_e": -0.53, "Hirshfeld_spin": -0.02}], "angles_degrees": {"O–Ru–O": [77, 78, 90, 144], "O–Ru–cod": [108, 135]}, "zero_point_energy_eV": 11.126, "atoms_Å": "Ru 0.000 0.000 0.000; C -2.908 -3.438 1.094; C -2.382 -2.216 0.343; O -1.157 -2.189 0.118; C -3.331 -1.219 -0.028; C -3.022 -0.020 -0.696; C -4.166 0.891 -1.114; O -1.872 0.409 -0.993; H -4.006 -3.507 1.096; H -2.552 -3.374 2.135; H -2.478 -4.350 0.652; H -4.383 -1.414 0.191; H -4.061 1.133 -2.183; H -5.156 0.448 -0.932; H -4.077 1.831 -0.546; C -1.822 4.237 0.447; C -1.355 2.847 0.873; O -0.299 2.434 0.358; C -2.165 2.145 1.815; C -1.903 0.850 2.296; C -2.808 0.283 3.380; O -0.982 0.071 1.920; H -0.970 4.932 0.477; H -2.644 4.627 1.066; H -2.162 4.173 -0.600; H -3.035 2.665 2.221; H -2.187 -0.082 4.212; H -3.346 -0.580 2.956; H -3.536 1.016 3.757; C 2.100 -2.127 -0.008; C 2.022 -1.719 -1.490; C 0.842 -0.781 -1.741; C 0.962 0.637 -1.716; C 2.243 1.393 -1.402; C 2.910 0.885 -0.111; C 1.873 0.322 0.860; C 1.527 -1.058 0.908; H 1.489 -3.031 0.141; H 3.139 -2.391 0.279; H 1.916 -2.620 -2.117; H 2.960 -1.237 -1.815; H 0.033 -1.198 -2.354; H 0.237 1.205 -2.314; H 2.951 1.362 -2.256; H 1.960 2.449 -1.261; H 3.668 0.116 -0.338; H 3.457 1.712 0.373; H 1.731 0.900 1.781; H 1.146 -1.439 1.865"}}], "notes_on_the_results": {"doubts": ["In PBE0-D3(BJ) and r²SCAN-D4, Ru(acac)2⁺ slid away from the electronic state that it started in."]}, "run_times": ["ωB97X-D3(BJ) relaxations of a neutral species, with its vibrations, and its single points in four functionals and with spin–orbit coupling, and its ions at that structure, its Hartree–Fock orbitals and its dipole in small fields, in PySCF (49 atoms): 8,663 s on 60 vCPUs (AMD EPYC).", "search over the ions' shapes, conformers and spins, with the learned potential OrbMol-v2, 5 runs (14 to 49 atoms): 85 to 695 s each on 4 vCPUs (AMD EPYC, Intel Xeon).", "ωB97X-D3(BJ) relaxations of a cation, with its vibrations, and its single points in four functionals and with spin–orbit coupling, in PySCF (49 atoms): 11,749 s on 60 vCPUs (AMD EPYC).", "ωB97X-D3(BJ) relaxations of an anion, with its vibrations, and its single points in four functionals and with spin–orbit coupling, in PySCF (49 atoms): 17,555 s on 60 vCPUs (Intel Xeon).", "ωB97X-D3(BJ) relaxations of a neutral species, with its vibrations, and its single points in four functionals and with spin–orbit coupling, and its ions at that structure, its Hartree–Fock orbitals and its dipole in small fields, in PySCF (35 atoms): 3,700 s on 32 vCPUs (Intel Xeon).", "ωB97X-D3(BJ) relaxations of a cation, with its vibrations, and its single points in four functionals and with spin–orbit coupling, in PySCF (35 atoms): 3,410 s on 32 vCPUs (AMD EPYC).", "ωB97X-D3(BJ) relaxations of an anion, with its vibrations, and its single points in four functionals and with spin–orbit coupling, in PySCF (35 atoms): 2,733 s on 32 vCPUs (AMD EPYC).", "ωB97X-D3(BJ) relaxations of a neutral species, with its vibrations, and its single points in four functionals and with spin–orbit coupling, and its ions at that structure, its Hartree–Fock orbitals and its dipole in small fields, in PySCF, 2 runs (14 to 20 atoms): 596 to 653 s each on 8 vCPUs (AMD EPYC).", "ωB97X-D3(BJ) relaxations of a cation, with its vibrations, and its single points in four functionals and with spin–orbit coupling, in PySCF, 2 runs (14 to 20 atoms): 431 to 1,053 s each on 8 vCPUs (AMD EPYC).", "ωB97X-D3(BJ) relaxations of an anion, with its vibrations, and its single points in four functionals and with spin–orbit coupling, in PySCF (14 atoms): 517 s on 8 vCPUs (Intel Xeon).", "ωB97X-D3(BJ) relaxations of a neutral species, with its vibrations, and its single points in four functionals and with spin–orbit coupling, and its ions at that structure, its Hartree–Fock orbitals and its dipole in small fields, in PySCF (29 atoms): 6,361 s on 16 vCPUs (AMD EPYC).", "ωB97X-D3(BJ) relaxations of a cation, with its vibrations, and its single points in four functionals and with spin–orbit coupling, in PySCF (29 atoms): 6,257 s on 16 vCPUs (AMD EPYC).", "ωB97X-D3(BJ) relaxations of an anion, with its vibrations, and its single points in four functionals and with spin–orbit coupling, in PySCF (29 atoms): 9,239 s on 16 vCPUs (AMD EPYC).", "ωB97X-D3(BJ) relaxations of an anion, in PySCF (20 atoms): 167 s on 8 vCPUs (AMD EPYC)."]}